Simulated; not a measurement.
{"what": "Modifying a surface, as before an etch: OH replaced by Cl, on a rearranged form of amorphous SiO₂ with OH", "coverage": "2 exchanges in the cell, which is 1.4 per nm²", "series": "The coverage changes, through 1, 2, 4 and 6 in the cell.", "method": "Plane-wave PAW DFT in our DFT code, with a smooth cutoff centred on 570 eV, a Γ-centred 2×2 mesh, a dipole correction, and Gaussian smearing of 0.02 eV, extrapolated to zero. Slabs and gases were relaxed in r²SCAN+rVV10. RPBE, rev-vdW-DF2 and HSE06 are single points on the r²SCAN+rVV10 structures and lattice, and of those only rev-vdW-DF2 has dispersion. The cell keeps the untreated lattice, so a modified layer can be strained. Energies have no zero-point, thermal or spin–orbit terms, and none is a barrier. Each slab's energy had a search for lower electronic states, spin-polarised ones included (a lighter one in HSE06). Each gas is the lowest of a few shapes, in each functional's own lowest spin, which needn't be the measured ground state.", "starting_surface": "H₁₂O₆₀Si₂₉, over 145.1 Å². The slab was cut from a glass that the learned potential PET-MAD-S 1.6 quenched from the melt, and that r²SCAN+rVV10 relaxed to zero stress. Its lower part is held, and the cut bonds there are capped with H or OH. That potential chose which silanols to condense, and annealed the top, and r²SCAN+rVV10 then chose among several forms. This is one patch of 1.5 nm² of one glass, whose sites differ from each other and from other patches'. It has strained small rings, and hollows about 5 Å deep. All that, and any count in its name, describes the surface as it was first made. A further search with nothing added, on learned potentials and then in DFT, found a rearranged form, which is the start here. Its energy against the first, in eV a cell, is -1.62 in r²SCAN+rVV10, -2.00 in RPBE and -1.62 in rev-vdW-DF2. Back bonds broken: 3 Si–O. New ones: 2 Si–O. Atoms other than H, N, O, S and halogens that lie over 1.2 Å from the first places that they best match: 4 Si (up to 2.2 Å). Its top, from which heights count, lies 0.6 Å above the first form's. A real surface needn't have this form.", "search": "Basin hopping with short anneals, on the learned potentials PET-MAD-XS and PET-MAD-S (1.6), which have no spin, tried 3,914 structures, with the added atoms on the surface, in its bonds and beneath it. The lowest from a search that began on the surface as it was first made was a start and a candidate too. The lowest structures from other starting surfaces and with other added elements were also tried here, first on a learned potential. The surface's own atoms could move, but none was added or lost beyond the exchange, which fixes only the net composition. A structure didn't count if a molecule had come off (but for a hydride that hydrogen bonds hold), if two like added atoms had bonded, if one lay among the held atoms, or if it stood over 6 Å above the starting top. DFT calculated 19 of them and relaxed 18, with PET-MAD-S choosing the optimiser's steps. The lowest in this cell needn't be the real surface's form, nor one that it can reach.", "known_errors": "This surface's values haven't been checked against measurements. On elemental metals, r²SCAN+rVV10 overbound 14 measured adatoms by a mean 12% of their bonds (0.41 eV), and RPBE erred by 5%. Against nine measured enthalpies of reactions among main-group gases, the bare electronic energies were off by a mean 2% (0.16 eV) in r²SCAN+rVV10, 8% in RPBE, 5% in rev-vdW-DF2 and 2% in HSE06. Against four of tungsten's fluorides, which also lack spin–orbit coupling, r²SCAN+rVV10 overbound by a mean 7% (0.9 eV). Removal energies haven't been checked against measurements, and aren't etch rates. They can jump by several eV between coverages, with how well the hole heals. Of about 1,600 whose remaining atoms another calculation also reached, a fifth were over 10% lower with the rest in its lowest known form. RPBE's removal energies can be far below the others'. In one test each on Si, TiN and HfO₂, relaxing the slabs in RPBE at its own volume raised them by 1, 5 and 19% (up to 0.65 eV), which closed under a fifth of that difference. A second search, twice as hard and from another seed, ended over 0.05 eV a cell above or below the first in 3 of 78 plain overlayers, and in 33 of 76 rebuilt layers. Those 33 differed by a median 3% of the mean reaction energy (0.04 eV), and four by over 10%. On the same structures and one k-point, VASP differed from our DFT code by a mean 0.7% in both 173 reaction energies (0.01 eV) and 100 removal energies (0.03 eV).", "lowest_structure_in_r²SCAN+rVV10": "The added atoms lie on the surface, and break none of its back bonds.", "reaction_energies_eV (negative is downhill)": [{"reaction": "OH(surface) + HCl(g) → Cl(surface) + H₂O(g)", "mean_from_the_starting_surface": {"r²SCAN+rVV10": 0.19, "RPBE": 0.12, "rev-vdW-DF2": 0.17, "HSE06": 0.18}, "methods_on_its_sign": "they agree", "mean_from_1_to_2_in_the_cell": {"r²SCAN+rVV10": 0.19, "RPBE": 0.11, "rev-vdW-DF2": 0.17, "HSE06": 0.17}}, {"reaction": "OH(surface) + 1/2 Cl₂(g) → Cl(surface) + 1/2 O₂(g) + 1/2 H₂(g)", "mean_from_the_starting_surface": {"r²SCAN+rVV10": 1.72, "RPBE": 1.58, "rev-vdW-DF2": 1.74, "HSE06": 1.82}, "methods_on_its_sign": "they agree"}], "the_modified_layer": {"about": "All in r²SCAN+rVV10, as means over each group. For the surface's own atoms, two numbers are the values before and after the modification. Bonds are judged by distance. A back bond joins two of the starting surface's atoms, other than H and terminal groups, and counts as broken once it's 25% longer or another atom has gone into it. ICOHP (more negative for a stronger covalent bond, and not a bond energy) and the bond order ICOBI come from our DFT code's own, still provisional projection, and compare only between bonds of the same elements. Bader's charges are left out where their basins are in doubt. Löwdin's depend on the projection, and show only trends.", "added_atoms": [{"atoms": "2 Cl, bonded to 1 Si", "height_over_those_Å": 1.66, "Bader_charge_e": -0.78, "Löwdin_charge_e": -0.22, "Cl–Si": {"length_Å": 2.019, "ICOHP_eV": -8.35, "ICOBI": 0.92}}], "lowest_and_highest_added_atom_over_the_starting_top_Å": [-0.76, 0.08], "mean_distance_to_the_nearest_like_added_atom_Å": {"Cl": 5.98}, "the_surface's_atoms": [{"atoms": "2 Si, bonded to 1 Cl of the added atoms", "rise_Å": 0.0, "Bader_charge_e": [3.35, 3.29], "change_of_Löwdin_charge_e": -0.16, "back_bonds_an_atom": {"before": 3.0, "kept": 3.0}, "kept_back_bonds": {"to": "O", "length_Å": [1.63, 1.625], "ICOHP_eV": [-8.81, -8.72], "ICOBI": [0.747, 0.757]}}], "broken_back_bonds_in_the_cell": 0}, "levels_eV": {"about": "The edges are the highest filled and lowest empty levels on the mesh, from the vacuum over the top face. The whole slab's are often states of its untreated back, so the upper half's take only levels with a third or more of their weight above about the starting slab's middle, and can jump by 1 eV or more as a level crosses that share. They are a thin slab's, which may be surface states, and aren't the bulk's ionisation energy or electron affinity.", "edges": {"r²SCAN+rVV10": {"before": {"whole_slab": [-8.07, -1.61], "upper_half": [-8.07, -1.61]}, "after": {"whole_slab": [-8.24, -1.84], "upper_half": [-8.24, -1.84]}}, "HSE06": {"before": {"whole_slab": [-9.01, -1.45], "upper_half": [-9.01, -1.45]}, "after": {"whole_slab": [-9.16, -1.66], "upper_half": [-9.16, -1.66]}}}, "rise_of_the_vacuum_level_over_the_held_atoms'_potential": {"r²SCAN+rVV10": 0.28, "RPBE": 0.28, "rev-vdW-DF2": 0.27, "HSE06": 0.27}}, "other_structures": {"others_that_r²SCAN+rVV10_relaxed_to_within_0.01_to_0.2_eV_a_cell": 8, "some_with_other_sites_or_bonds (which needn't be the next lowest)": [{"r²SCAN+rVV10_energy_above_this_one_eV_a_cell": 0.08, "added_atoms": "2 Cl bonded to 1 Si. Broken bonds of the surface's own: 2. New ones: 1."}]}, "structure": {"about": "Relaxed in r²SCAN+rVV10, in Cartesian Å, and without its 70 deepest atoms.", "cell": [[12.048, 0.0, 0.0], [-0.184, 12.041, 0.0], [0.0, 0.0, 30.0]], "added": ["Cl 2.72 6.50 13.22", "Cl 10.68 2.20 12.39"], "others": ["H 5.44 8.36 12.31", "H 6.25 4.24 11.86", "O 5.80 3.40 11.70", "O 0.45 7.50 11.56", "O 7.62 5.94 11.49", "Si 2.05 7.27 11.48", "O 5.44 8.30 11.35", "H 7.02 6.68 11.34", "O 2.81 8.67 11.20", "O 8.05 2.12 11.02", "Si 9.53 2.73 10.82", "O 4.43 10.73 10.77", "O 9.98 7.02 10.77", "O 9.52 4.34 10.69", "Si 6.49 2.44 10.62", "Si 4.25 9.13 10.60", "Si 8.90 5.82 10.49", "O 5.59 1.10 10.47", "Si 11.45 7.48 10.29", "O 2.35 6.23 10.27", "O 10.57 11.28 10.00", "H 10.62 0.18 9.83", "Si 4.67 11.93 9.71", "O 11.57 8.94 9.62", "O 10.24 2.07 9.49", "O -0.09 6.31 9.28", "O 6.60 3.17 9.16"]}, "run_times": ["r²SCAN+rVV10 relaxation of the starting surface in our DFT code, with other functionals' single points, 2 runs (101 atoms): 621 to 780 s each on 16 vCPUs (AMD EPYC).", "r²SCAN+rVV10 relaxations of a gas in our DFT code, with other functionals' single points, 5 runs (2 to 3 atoms): 29 to 800 s each on 8 vCPUs (AMD EPYC).", "r²SCAN+rVV10 relaxations with the treatment undone, in our DFT code (101 atoms): 707 s on 16 vCPUs (AMD EPYC).", "HSE06 single points in our DFT code, from r²SCAN+rVV10's states, 2 runs (99 to 101 atoms): 789 to 797 s each on 32 vCPUs (Intel Xeon).", "basin hopping on the learned potentials PET-MAD-XS and PET-MAD-S (1.6), 2 runs (99 atoms): 1,061 to 1,648 s each on 16 vCPUs (AMD EPYC).", "r²SCAN+rVV10 relaxations of a coverage's candidates in our DFT code, with other functionals' single points, 2 runs (99 atoms): 764 to 1,519 s each on 16 vCPUs (AMD EPYC, AMD EPYC 9755).", "relaxations with a learned potential, and not DFT (99 atoms): 1 s on one shared H100.", "a look for atoms to remove, on the learned potential PET-MAD-S (1.6): 1 s on 16 vCPUs (AMD EPYC 9755)."]}